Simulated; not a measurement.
{"formula": "BaSr2CaAg", "space_group": "P4/mmm", "property": "optical response and colour of a metal", "method": {"name": "r²SCAN", "program": "dft", "known_error": "In our tests on 21 metals, its reflectance near 633 nm missed the measured one by 4 percentage points in the median, but by 19 to 28 in copper, TiN and AuAl₂, and in an earlier test by 38 in VN."}, "notes": ["The spectrum is that of independent particles, without local fields or spin–orbit coupling. The free electrons' damping isn't calculated, but taken as 0.1 eV. The transitions between bands are smeared by 0.1 eV, and their lifetimes, which would smooth peaks and dips, are left out.", "A reflectance is a flat surface's at normal incidence, and the colour is that of its mirror reflection in daylight. They and ε are means over polarisations. The film is free-standing and has that mean ε, and the sunlight is AM1.5G. The sphere is far smaller than the wavelength, and a value for a range is a mean over photon energy. The dip is the lowest clear local minimum from 390 to 750 nm, and its place is only rough.", "r²SCAN puts the filled d bands of Ag too high, so any transitions from them begin too low, in a true metal by some tenths of an eV. These are the figures of the magnetic order that is given, and can change much with that order. The plasma energy and colour can be far off if the moments are false.", "The lowest plasmon is taken as the first energy at which ε₁ rises through zero with an ε₂ under 2, or under 5 if that zero is sharp. The strongest peak of energy loss can lie far higher."], "caution": "The crystal's structure or ground state is in some doubt; see the notes after the results.", "structure": {"cell": {"a": 6.3, "c": 6.074}, "sites": [["Ba", "1a", 0, 0, 0], ["Sr", "2e", 0, 0.5, 0.5], ["Ca", "1c", 0.5, 0.5, 0], ["Ag", "1d", 0.5, 0.5, 0.5]], "relaxed_in": "r²SCAN", "starting_structure": "a calculated one from the Alexandria database"}, "values": {"unscreened_plasma_energy_of_free_electrons_eV": 2.64, "polarisation_of_plasmon_and_onset": "none, as they are those of the mean ε", "lowest_plasmon_eV": 4.14, "interband_onset_eV": null, "width_of_clear_window_above_plasmon_eV": 0.0, "reflectance_percent": {"450 nm": 45, "550 nm": 55, "633 nm": 56, "650 nm": 58}, "permittivity_at_633_nm": {"ε1": -4.7, "ε2": 6.6}, "dip_in_reflectance": {"wavelength_nm": 440, "reflectance_percent": 44}, "interband_ε2": {"0.5 eV": 41, "0.75 eV": 35, "1 eV": 26, "1.25 eV": 17, "1.5 eV": 11, "2 eV": 6.6, "3 eV": 3.6, "5 eV": 1.9}, "plasmonic_quality_−ε1/ε2_at_633_nm": 0.71, "colour_CIELAB": {"L*": 79, "a*": -8, "b*": 6, "C*": 10}, "sunlight_absorbed_by_an_opaque_piece_percent": 40, "daylight_through_a_10_nm_film_percent": 51, "width_of_hyperbolic_range_eV": 0.0, "absorption_of_a_small_sphere_in_water_um2_per_um3": {"400 to 700 nm": 55, "700 to 1350 nm": 9.1}, "mean_interband_ε2_from_800_to_2500_nm": 26}, "ground_state": {"method": "r²SCAN", "program": "dft", "energy_above_hull_meV_per_atom": 45, "magnetic_order": "ferromagnetic"}, "notes_on_the_results": {"notes": ["With the transitions between bands, the lowest plasmon lies at 4.14 eV, where the mean ε₁ rises through zero and ε₂, with the free electrons' part, is 1.7. By axis, the lowest plasmons are: 4.13 eV across c and 4.16 eV along c.", "Up to 8 eV, the mean ε₂ of the transitions between bands has a local peak of 2.2 at 5.7 eV. It is already over 1 at 0.3 eV, the lowest energy that is looked at, so no onset is given. It is over 1 at the plasmon, so no clear window, in which it would stay under 1, opens there.", "Between 0.5 and 5 eV, a small sphere of it in water absorbs with its most prominent peak at 3.40 eV, where its cross-section for each volume is 126 μm² per μm³ and ε is −2.5 + 2.2i for the polarisation that absorbs most. The sphere's plasmon needs ε₁ near −3.5 and a small ε₂.", "From 7.69 eV to 7.94 eV, ε₁ is negative for one polarisation and positive for another, and that is the widest of several such stretches. But to count as hyperbolic it has to be larger in size than ε₂ in both, and no such range is 0.05 eV wide. Within that stretch it comes nearest at 7.79 eV, where ε is 0.06 + 0.96i across c and −0.06 + 0.87i along c.", "The remaining notes are on the crystal's structure and ground state.", "DFT often gives a metal weak moments that the real one lacks, so this one's may not be real."]}, "run_times": {"this_property": ["r²SCAN single point with independent-particle optics (5 atoms, 360 k-points, 180-point k-mesh for the optics, 114 bands, k·p interpolation between the k-points, spin-polarised): 2.5 min on 4 vCPUs (AMD EPYC)."]}}